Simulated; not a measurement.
{"formula": "Sr2Cu3SnGe4", "space_group": "P-4m2", "property": "orbital make-up of the electronic states", "method": {"name": "r²SCAN, with Löwdin's projections of the states", "program": "our DFT code", "known_error": "In our tests on 61 crystals, our DFT code and VASP agreed within 0.05 eV on a centre and 1 point on a share nine times in ten, but another choice of orbitals often changes a share by 10 to 60% of itself, and typically moves a centre by 0.1 eV, or by 0.3 for an early metal's d and 0.7 for a metal's p."}, "notes": ["Our DFT code projects the states on free atoms' orbitals, made orthogonal by Löwdin's method, and our own script averages over energy, so counts and shares are approximate.", "A shell's centre is the mean energy of the middle 80% of its filled states, over all its element's atoms, and its marks are the means around their 10% and 90% points. Its count includes its share of the bonds, so a formally empty shell has one too.", "Energies are from the Fermi level, and states are counted down to −12 eV, or −17 for Sn 5s, Sn 5p, Ge 4s and Ge 4p. A shell may have gaps between its marks, so its centre is a mean and needn't be a level. Weight in a distant band can pull a mark far out, and the centre too.", "Densities of states are of both spins, and are converged to about 5%, except beside narrow peaks and in dips. Those at the Fermi level are averaged over about 0.1 eV, so beside a steep edge they take in its tail.", "The rest of the states lies in shells that aren't named, such as most elements' outer s, or in no orbital, as between the atoms. Most metals' empty p shells aren't projected on, so their neighbours' counts and shares take in part of that weight.", "The empty d shell of Sr is projected on for the shares, and not for the counts.", "The d shell of Sr is wide enough to take in part of the neighbours' states, so its weight at the Fermi level can be too high.", "These states are calculated without spin–orbit coupling, which would split Sn 5p."], "structure": {"cell": {"a": 4.296, "c": 10.8}, "sites": [["Sr", "2g", 0, 0.5, 0.2646], ["Cu", "1a", 0, 0, 0], ["Cu", "2g", 0, 0.5, 0.6206], ["Sn", "1b", 0.5, 0.5, 0], ["Ge", "1c", 0.5, 0.5, 0.5], ["Ge", "1d", 0, 0, 0.5], ["Ge", "2g", 0, 0.5, 0.8473]], "relaxed_in": "r²SCAN", "starting_structure": "a calculated one from the Alexandria database"}, "values": {"filled_shells": {"Cu 3d": {"electrons_per_atom": 9.7, "centre_eV": -3.34, "lower_mark_eV": -4.2, "upper_mark_eV": -2.3}, "Sn 5s": {"electrons_per_atom": 1.3, "centre_eV": -8.39, "lower_mark_eV": -11.3, "upper_mark_eV": -3.2}, "Sn 5p": {"electrons_per_atom": 2.7, "centre_eV": -4.47, "lower_mark_eV": -9.5, "upper_mark_eV": -1.5}, "Ge 4s": {"electrons_per_atom": 1.6, "centre_eV": -8.56, "lower_mark_eV": -10.9, "upper_mark_eV": -2.9}, "Ge 4p": {"electrons_per_atom": 3.3, "centre_eV": -3.02, "lower_mark_eV": -6.5, "upper_mark_eV": -0.7}}, "states_at_the_fermi_level_per_eV_per_atom": 0.35, "mean_states_per_eV_per_atom_in_ranges_from_the_fermi_level": {"−1.5 to 0 eV": 0.37, "−0.3 to 0 eV": 0.27, "0 to 0.3 eV": 0.3, "0 to 1.5 eV": 0.29}, "shares_at_the_fermi_level_percent": {"Ge 4p": 53, "Sr 4d": 15, "Cu 3d": 13, "Ge 4s": 6, "Sn 5p": 3, "Sn 5s": 2, "the rest": 8}, "states_at_the_fermi_level_per_eV_per_atom_of_its_element": {"Sr 4d": 0.27, "Cu 3d": 0.15, "Sn 5s": 0.066, "Sn 5p": 0.12, "Ge 4s": 0.051, "Ge 4p": 0.47}}, "ground_state": {"method": "r²SCAN", "program": "our DFT code", "energy_above_hull_meV_per_atom": 67, "magnetic_order": "none"}, "notes_on_the_results": {"notes": ["Within 1.5 eV of the Fermi level the density of states, per eV and atom and averaged over about 0.1 eV, is highest (0.54) at +1.25 eV. Within 1.5 eV of the Fermi level it is lowest (0.099) at +0.40 eV."]}, "run_times": {"this_property": ["Our DFT code, r²SCAN single point with density of states, 2 runs (10 atoms, 256 k-points, 1,350-point k-mesh for the density of states): 30 s each on 16 vCPUs (AMD EPYC).", "Of these, the runs added for the analysis of the shells (methods run: r²SCAN) used 8.0 vCPU-minutes.", "Of these, the runs added for the analysis of the Fermi level (methods run: r²SCAN) used 8.0 vCPU-minutes.", "A calculation may also rest on runs that weren't added for it."]}}